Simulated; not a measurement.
{"material": "amorphous Al₈₀Zr₂₀ oxide", "nominal_atomic_percent": {"Al": 30.77, "O": 61.54, "Zr": 7.69}, "how_its_cells_were_made": "The learned potential PET-MAD-S 1.6 cooled 6 melts of about 98 atoms (starting temperature 3100 to 4100 K) at 69 to 90 K/ps, with its pressure corrected to DFT's, to 45% of their starting temperature, and then to 300 K in a few ps. VASP, in r²SCAN+rVV10 without spin, then relaxed each glass's atoms and volume at 0 K. Springs kept the hot anions from pairing. So fast a quench leaves more disorder than a real glass has, and the composition may really crystallise or unmix.", "cells": 6, "density": {"method": "The volume that VASP's r²SCAN+rVV10 gave after the learned potential's quench.", "known_error": "It was 4% from the measured density (root mean square) in 45 oxide glasses and dense films.", "g_per_cm3": 3.78}, "thermal_conductivity": {"method": "Calculated by the harmonic theory of Allen and Feldman, in r²SCAN+rVV10 without spin, by our plane-wave PAW DFT code. That relaxed each cell's atoms again at its volume, to 0.003 eV/Å, and found its force constants by perturbation theory, at 500 eV and Γ. They were interpolated to 4×4×4 wavevectors, with the long-ranged forces of the Born charges. A mode's diffusivity sums its couplings to the others by the heat flux, and we gave that sum's delta function a Gaussian's standard deviation of 1.4 to 1.5 meV, which is four spacings of the lower half of the modes. The modes have Bose–Einstein statistics, and the structure is frozen at every temperature. Anharmonicity, the long free paths of sound waves, any electrons' heat and a film's interfaces are left out.", "known_error": "It usually reads low, and it failed its check on films. For about 55 bulk oxide glasses at room temperature, it gave a median 0.8 of the measured value, and 0.65 to 1.1 for eight in ten. About a quarter of those were measured as diffusivities, which we multiplied by our own heat capacities. For 19 oxide and nitride films the median was 0.8 too, but that range was 0.5 to 1.6, and it predicted the changes between one laboratory's films no better than assuming none. In–Zn and In–Ga–Zn oxides read 0.45 to 0.75, and no oxide of Hf or Zr could be checked. Other temperatures are nearly unchecked, and the cold values can be much lower still, as Si₃N₄'s was at 100 K.", "numerical_tests": "In tests on three to fourteen oxide cells each, other k-points, a higher cutoff or HSE06 moved the value at 300 K by under 2%. Twice the atoms moved Al₂O₃'s by 2%, and SiO₂'s by −1 ± 8%. VASP's force constants, with our own sum, agreed within 3% in two cells.", "cautions": ["Some of these results are doubtful; see the notes after them."], "at_300_k_w_per_m_k": 1.32, "its_standard_error_over_the_cells": 0.02, "by_cell_at_300_k_w_per_m_k": {"1": 1.24, "2": 1.29, "3": 1.38, "4": 1.33, "5": 1.3, "6": 1.4}, "thermal_diffusivity_at_300_k_mm2_per_s": 0.529, "by_temperature_w_per_m_k": {"100 K": 0.514, "150 K": 0.805, "200 K": 1.03, "250 K": 1.2, "300 K": 1.32, "400 K": 1.48, "500 K": 1.57, "600 K": 1.63}, "notes_on_the_results": {"cautions": ["In cell 3, halving or doubling the Gaussian changes the value at 100 K by 10%."]}}, "minimum_thermal_conductivity": {"method": "Cahill and Pohl's formula, for comparison, with the speeds of sound from Voigt's averages of VASP's r²SCAN+rVV10 elastic constants. For those a learned potential proposed how the ions follow a strain.", "known_error": "For about 75 oxides and nitrides, the value at 300 K was a median 1.0 times the measured one, and 0.7 to 1.6 for eight in ten. Such cells' Young's moduli average about a fifth under the measured ones, so the speeds are probably a tenth low.", "longitudinal_and_transverse_speeds_km_per_s": [7.27, 3.89], "at_300_k_w_per_m_k": 1.3, "at_high_temperature_w_per_m_k": 1.7}, "thermodynamics": {"method": "Our harmonic sums over the same r²SCAN+rVV10 modes of our DFT code, at constant volume.", "known_error": "They weren't checked against measurements. They leave out anharmonicity, expansion, the glass transition and the configurational entropy.", "heat_capacity_j_per_g_k": {"100 K": 0.199, "150 K": 0.347, "200 K": 0.476, "250 K": 0.581, "300 K": 0.662, "400 K": 0.772, "500 K": 0.838, "600 K": 0.879}, "vibrational_entropy_at_300_k_j_per_k_and_mole_of_atoms": 14.2, "zero_point_energy_mev_per_atom": 86.0}, "vibrations": {"method": "Our sums over the same harmonic r²SCAN+rVV10 modes and Allen–Feldman diffusivities of our DFT code, with the cells pooled. A participation ratio is 1 where all atoms share a mode's energy equally.", "known_error": "They weren't checked against measurements. In four cells of various glasses, VASP's wavenumbers agreed within about 5 cm⁻¹ (root mean square). So small a cell describes the lowest band poorly, and overstates a localised mode's participation ratio.", "columns": ["per cent of the modes", "their mean diffusivity in mm²/s", "per cent of the conductivity at 300 K", "their mean participation ratio at Γ", "per cent of the infrared intensity at Γ, by the Born charges of every cell"], "by_wavenumber_per_cm": {"0 to 100": [3.1, 1.121, 9.6, 0.25, 0.7], "100 to 200": [11.7, 0.67, 21.2, 0.37, 3.0], "200 to 300": [14.5, 0.588, 21.5, 0.47, 6.8], "300 to 400": [15.0, 0.523, 17.8, 0.49, 11.5], "400 to 500": [13.7, 0.476, 12.8, 0.46, 17.6], "500 to 600": [12.2, 0.4, 8.1, 0.43, 17.6], "600 to 700": [10.3, 0.307, 4.2, 0.36, 18.0], "700 to 800": [9.5, 0.274, 2.8, 0.29, 14.6], "800 to 900": [7.3, 0.268, 1.6, 0.21, 7.4], "900 to 1000": [2.4, 0.219, 0.4, 0.11, 2.3], "1000 to 1100": [0.2, 0.081, 0.0, 0.02, 0.4], "1100 to 1200": [0.1, 0.042, 0.0, 0.02, 0.2]}}, "dielectric_response": {"method": "Perturbation theory in r²SCAN+rVV10 by our DFT code, on a shifted 2×2×2 mesh, with the ions' part from the harmonic modes at Γ. One soft mode can dominate that part in a cell, so these are medians over every cell.", "known_error": "These weren't themselves checked against measurements. In 356 oxide cells both constants were a median 2% above those of a method in VASP, whose static constant erred by about 25% against measured oxides. That one was 1.6 to 1.8 times too high for five of nine films with much La or Zr, and only 0.4 to 0.6 of the four highest measured constants, those of Nb₂O₅, SrTa₂O₆, LaLuO₃ and a bismuth borate.", "electronic_dielectric_constant": 3.22, "static_dielectric_constant": 12.9, "mean_born_charges_e": {"Al": 2.86, "O": -2.01, "Zr": 4.58}}, "run_times": ["r²SCAN+rVV10 relaxation, perturbation theory with a field and Allen–Feldman sums in our DFT code, 6 runs (96 to 99 atoms): 290 to 384 s each on 16 vCPUs (AMD EPYC, Intel Xeon)."]}